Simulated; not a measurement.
{"formula": "Co5ZnAl4", "space_group": "P4/mmm", "property": "plasma frequency and Fermi velocity", "method": {"name": "r²SCAN", "program": "The DFT code and BoltzTraP2 26.3.1", "known_error": "In our tests on 28 metals, its plasma frequencies missed the measured ones by 13% in the median and were mostly too high, most of all in the magnets Fe and FeSn, at 1.7 and 2.6 times the measured."}, "notes": ["BoltzTraP2 interpolated the bands from 15682 irreducible k-points. The sums over the Fermi surface are at 300 K, without spin–orbit coupling, averaged over magnetic domains. The plasma frequency is Drude's, unscreened. All electrons are taken to have one mean free path λ, which isn't calculated. Correlations that make electrons heavier are left out.", "These are the figures of the magnetic order that is given, and can change much with that order.", "The remaining notes are on the crystal's structure and ground state.", "r²SCAN puts the magnetic metals Cr, Fe and Co too low in energy beside many of their compounds, so one that has been made can seem unstable, most of all where that element is among its competing phases."], "caution": "The crystal's structure or ground state is in some doubt; see the notes after the results.", "structure": {"cell": {"a": 2.849, "c": 14.083}, "sites": [["Co", "1a", 0, 0, 0], ["Co", "2g", 0, 0, 0.1989], ["Co", "2g", 0, 0, 0.3976], ["Zn", "1d", 0.5, 0.5, 0.5], ["Al", "2h", 0.5, 0.5, 0.1001], ["Al", "2h", 0.5, 0.5, 0.3008]], "relaxed_in": "r²SCAN", "starting_structure": "a calculated one from the Alexandria database"}, "values": {"plasma_frequency_eV": 3.23, "rms_fermi_velocity_1e5_m_per_s": 4.15, "resistivity_times_mean_free_path_1e-16_ohm_m2": 21.2, "lowest_plasma_frequency_eV": 2.64, "highest_plasma_frequency_eV": 3.49, "resistivity_times_mean_free_path_along_best_axis_1e-16_ohm_m2": 18.2, "resistivity_times_mean_free_path_along_worst_axis_1e-16_ohm_m2": 31.3}, "ground_state": {"method": "r²SCAN", "program": "dft", "energy_above_hull_meV_per_atom": 32, "magnetic_order": "antiferromagnetic"}, "notes_on_the_results": {"notes": ["The plasma frequency is 3.49 eV in the ab plane and 2.64 along c, with a root mean square of 3.23. On their own k-mesh, these sums have 0.27 states per eV and atom at the Fermi level.", "The resistivity times λ is 18.2 × 10⁻¹⁶ Ω m² in the ab plane and 31.3 along c, with a harmonic mean of 21.2.", "The remaining notes are on the crystal's structure and ground state.", "DFT often gives a metal weak moments that the real one lacks, so this one's may not be real.", "In its magnetic order, a distortion strains the crystal by up to 1.3%, which is averaged out in the structure that is given."]}, "run_times": {"this_property": ["r²SCAN single point with band energies, 81 runs (20 atoms, 392 k-points, spin-polarised): from 39 s (bands at 77 k-points) to 2.3 min (bands at 392 k-points) on 16 vCPUs (AMD EPYC), summing to 1.8 h.", "BoltzTraP2, band interpolation and Boltzmann transport, 5 runs (20 atoms): from 7 s (22 bands, 77 irreducible k-points) to 82 s (22 bands, 2,820 irreducible k-points) on 4 vCPUs (AMD EPYC), summing to 2.1 min.", "BoltzTraP2, band interpolation and Boltzmann transport, 2 runs (20 atoms, 22 bands): 3.5 min (7,743 irreducible k-points) and 26 min (15,682 irreducible k-points) on 32 vCPUs.", "Together these used 44 vCPU-hours."]}}